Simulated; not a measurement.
{"film": "amorphous In–Ga–Zn oxide (In:Ga:Zn = 4:1:1)", "defect": "one added H", "method": "Plane-wave PAW DFT in VASP 6.6.1, with the potentials In_d, Ga_d_GW, Zn, O and H, at 450 eV, in a periodic amorphous cell of about 72 metal atoms, made self-consistent at the one k-point (¼, ¼, ¼). Each run begins with a rough one in PBEsol, which in a charged cell gives a BRMIX warning, as it starts from neutral atoms. Every run is a single point at a structure that r²SCAN relaxed in our DFT code, in a cell that a learned potential had quenched. A defect's structure is a minimum from a search about one site. It needn't be the lowest there, nor its charge the stable one. The cell has one defect for about 100 O, and a uniform background cancels any charge. Its O are matched to the perfect film's by the least movement, which also names any vacant site, and a distance from the defect is from the nearest of that site and its H. r²SCAN and LAK are meta-GGAs, and HSE06 is a screened hybrid. A quadrupole coupling, as NMR sees it, is C_Q = eQV_zz/h, where V_zz is the largest principal value in size of the electric field gradient at the nucleus, with the atoms at rest and no spin. η is that tensor's asymmetry, from 0 to 1, and near 1 the sign of C_Q means little. Q is 2.85783 for ²H, −25.58 for ¹⁷O, 772 for ¹¹⁵In, 107 for ⁷¹Ga and 122 for ⁶⁷Zn, in mb (Pyykkö, Mol. Phys. 116, 1328, 2018), the last good to 8%. The cores are frozen, so their polarisation is left out. The atoms described are any H, any hydroxyl's O, the nearest metal to any H on metal and, where electrons are trapped, the nearby metal or pair of metals whose spheres gain most s electrons in r²SCAN. Beside an H, those must also match the metals that hold the electrons in our DFT code. If that leaves no O or no metal, the most changed one is added, which is that within 4 Å whose 1s level the defect moves most, up or down. In, Ga and Zn count as bonded to O within 2.65, 2.35 and 2.5 Å, and to H within 2.45, 2.2 and 2.25, and H to O within 1.3.", "film's_making": "The film is modelled by 7 cubic, periodic and stoichiometric cells of 174 atoms, with no surface and no hydrogen of their own. A learned potential cooled each from a melt, at 10 K/ps from 1,900 to 700 K, at no pressure. 1 more of this film's cells was dropped for beginning to crystallise. r²SCAN relaxed the cells to zero pressure, though a cube keeps a shear stress of about 1 GPa, and aged them: it put a vacancy (neutral, and +2) or a proton at each O, or a hydride beside each metal atom, relaxed, undid that and relaxed again, and kept any form that was over 0.04 eV lower with no O–O or metal–metal bond. A wider search can still find lower ones. A sputtered or ALD film isn't made so, and its structure may differ.", "known_errors": "Against PySCF's r²SCAN with all electrons in 11 small molecules, the gradients at In, Ga and Zn were on average 10 to 12% too small with the usual potentials, and 2 to 4% with semicore ones, which free the next s and p shells. With either they were about 4% too small at O, and 3% too large at H. In four cells of amorphous InGaZnO₄, semicore potentials raised In's by 10%, Ga's by 9% and Zn's by 4%. No value here is corrected for that. In five defects' cells with the usual potentials, a cutoff of 600 eV or four k-points moved an element's in r²SCAN by under 1% on average. No larger cell was tried, and no second code has repeated a film.", "lab_check": "Against seven measured couplings of Zn, Ga and O in crystalline oxides and hydroxides, r²SCAN's median miss was 20%, which misses our bar of 15%, LAK's 20% and HSE06's 18%. r²SCAN's were 20 to 26% too small at three Ga, 43% at the one Zn, and up to 17% too large at three O. With semicore potentials, which we tried afterwards, its median miss was 18%. We found none at In or H, or in a film.", "series": "Quadrupole couplings: added H atoms in amorphous In–Ga–Zn oxide (In:Ga:Zn = 4:1:1)", "cell": {"name": "cell 3, site 163, from a search of the whole cell", "atoms_with_no_defect": "In48 Ga12 Zn12 O102", "side_Å": 13.18, "film's_density_g/cm³": 6.37}, "charge": "−1", "hydrogen_is": "a hydroxyl", "atoms_within_4_Å_of_the_defect_or_described_below,_by_their_numbers_in_this_cell,_xyz_in_Å": "H 174: 0.00 0.00 0.00; O 158: -0.44 0.85 -0.21; O 145: 1.09 -1.27 -0.69; In 4: 1.73 0.50 -1.83; O 113: -0.08 0.24 2.56; In 24: -0.74 2.04 1.54; In 22: -1.83 0.61 -1.92; O 127: 0.08 -0.24 -2.96; In 40: 1.43 -2.41 0.99; In 28: -0.15 -2.26 -2.08; O 94: -2.10 -1.48 -1.87; O 163: 2.64 -0.88 1.75; Ga 55: -0.92 -1.33 2.88; O 76: 1.29 2.41 1.92; O 119: 3.14 1.34 -0.47; O 134: -0.49 -2.88 1.87; In 41: 1.95 0.64 3.06; O 129: -2.68 -1.20 2.36; O 111: -3.68 1.18 -0.35; O 98: 1.47 2.34 -2.77; O 124: -1.48 3.67 0.18; In 19: -1.27 3.28 -1.96", "about_this_form": ["Unlike most, this form came from a search of the whole cell, and its H lies within 3.5 Å of the site.", "In r²SCAN this form's highest filled level lies over the conduction edge or within 0.3 eV of it, so in a larger cell the band may take its electrons.", "Its H is bonded as at charge +1, and metals nearby trap the two further electrons. Except in Ga-rich films with no In, such forms nearly always lie over their site's form at +1 in HSE06, even with the Fermi level at the conduction edge."], "nuclei": [{"nucleus": "²H of atom 174", "is": "a hydroxyl's H", "neighbours_(and_how_many_O_each_metal_has)": "nearest O at 0.985 and 1.81 Å; its O has In at 2.14 Å (6 O), In at 2.21 Å (5 O)", "C_Q_MHz": {"r²SCAN": 0.236, "LAK": 0.235, "HSE06": 0.238}, "η": {"r²SCAN": 0.03, "LAK": 0.03, "HSE06": 0.02}}, {"nucleus": "¹⁷O of atom 158", "is": "a hydroxyl's O", "neighbours_(and_how_many_O_each_metal_has)": "In at 2.14 Å (6 O), In at 2.21 Å (5 O); H at 0.985 Å", "from_the_defect_Å": 0.99, "in_the_perfect_film": "In at 2.16 Å (6 O), In at 2.17 Å (6 O), In at 2.25 Å (5 O), In at 2.45 Å (6 O)", "moved_from_there_Å": 0.82, "in_the_perfect_film_in_r²SCAN": {"C_Q_MHz": 1.49, "η": 0.66}, "C_Q_MHz": {"r²SCAN": -4.8, "LAK": -5.04, "HSE06": -4.87}, "η": {"r²SCAN": 0.72, "LAK": 0.57, "HSE06": 0.76}}, {"nucleus": "¹¹⁵In of atom 19", "is": "a metal with a share of the trapped electrons", "neighbours": "O at 2.01, 2.16 and 2.19 Å; nearest metal In at 2.74 Å", "from_the_defect_Å": 4.03, "in_the_perfect_film": "O at 2.00, 2.14, 2.14, 2.16 and 2.25 Å; nearest metal In at 3.01 Å", "moved_from_there_Å": 0.11, "s_electrons_gained_in_r²SCAN": 0.18, "in_the_perfect_film_in_r²SCAN": {"C_Q_MHz": -159, "η": 0.92}, "C_Q_MHz": {"r²SCAN": -436, "LAK": -447, "HSE06": -467}, "η": {"r²SCAN": 0.33, "LAK": 0.33, "HSE06": 0.32}}, {"nucleus": "¹¹⁵In of atom 22", "is": "a metal with a share of the trapped electrons", "neighbours": "O at 2.10, 2.19, 2.21, 2.34 and 2.50 Å; nearest metal In at 2.74 Å", "from_the_defect_Å": 2.72, "in_the_perfect_film": "O at 2.06, 2.07, 2.17, 2.28, 2.32 and 2.43 Å; nearest metal In at 3.01 Å", "moved_from_there_Å": 0.39, "s_electrons_gained_in_r²SCAN": 0.08, "in_the_perfect_film_in_r²SCAN": {"C_Q_MHz": -255, "η": 0.21}, "C_Q_MHz": {"r²SCAN": 315, "LAK": 318, "HSE06": 333}, "η": {"r²SCAN": 0.91, "LAK": 0.98, "HSE06": 0.94}}], "other_atoms_within_4_Å": {"columns": "the atom (and its neighbours), its distance from the defect in Å, C_Q in MHz in the perfect film in r²SCAN, the same here in r²SCAN, LAK and HSE06, and η here in r²SCAN", "rows": ["O 145 (In3) 1.81 4.67 3.71 3.33 4.04 0.80", "In 4 (5 O, was 6 O) 2.57 287 237 235 248 0.23", "O 113 (In2Ga) 2.57 5.20 5.16 4.71 5.42 0.37", "In 24 (6 O) 2.66 -128 -135 -134 -142 0.81", "O 127 (In4) 2.97 -2.69 -1.94 -1.82 -2.09 0.78", "In 40 (5 O) 2.98 -184 -174 -173 -185 0.66", "In 28 (6 O) 3.08 -112 85 86 88 0.58", "O 94 (In3Zn) 3.18 2.96 2.43 2.25 2.61 0.44", "O 163 (In4) 3.29 2.46 2.39 2.21 2.51 0.94", "Ga 55 (4 O) 3.30 16.2 16.4 16.4 17.0 0.29", "O 76 (In3Ga) 3.34 2.59 2.46 2.39 2.51 0.62", "O 119 (In3Zn) 3.44 -2.59 1.80 -1.65 1.97 0.98", "O 134 (In2Ga2) 3.47 3.73 3.85 3.63 3.99 0.72", "In 41 (6 O) 3.68 114 -75 -74 -79 0.89", "O 129 (In2Ga) 3.77 5.28 5.40 4.97 5.68 0.25", "O 111 (In3Zn) 3.88 -2.01 -2.30 -2.14 -2.42 0.58", "O 98 (InGa, was In2Ga) 3.92 4.56 -4.57 -4.33 -4.80 0.86", "O 124 (In3Zn) 3.96 -1.95 -1.39 -1.33 -1.44 0.45"]}, "run_times": ["r²SCAN ground state, with core levels and field gradients, in VASP, 2 runs (174 to 175 atoms): 561 to 913 s each on 16 vCPUs (AMD EPYC).", "LAK ground state, with core levels and field gradients, in VASP (175 atoms): 712 s on 16 vCPUs (AMD EPYC).", "HSE06 ground state, with core levels and field gradients, in VASP (175 atoms): 2,956 s on 16 vCPUs (Intel Xeon)."]}